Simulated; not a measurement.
{"reaction": "AlF3(NH2Me) → AlF3 + MeNH2", "what": "Loss of NH2Me from trifluoro(methylamine)aluminium as a neutral molecule, in the gas", "ligands": {"NH2Me": "methylamine"}, "about": "Each species is calculated as one uncharged molecule in vacuum, in its lowest form found, whatever its form in a real solid, liquid or vapour. Molecules are chosen to fill series, and some have never been made.", "series": ["Loss of NH2Me from MF3(NH2Me) as a neutral molecule, in the gas", "Loss of L from AlF3L as a neutral molecule, in the gas", "Loss of NH2Me from Al(NH2Me)Z3 as a neutral molecule, in the gas"], "method": {"program": "The DFT code, in Gaussian basis sets, with all electrons and scalar relativity (X2C).", "structures": "Shapes, conformers and spins were searched with the learned potential OrbMol-v2. The lowest few of each spin were then relaxed in PBE0-D3(BJ), which also gave the harmonic vibrations. That used x2c-TZVPPall on C and H, and the energies' basis on other atoms.", "energies": "Single points on those structures, each with a search for lower electronic states, in x2c-TZVPPall (quadruple zeta from K on) with added diffuse functions, and with no counterpoise correction. Open shells are unrestricted, and so is a singlet where that lowers it. Each species has the spin that is lowest in ωB97M-V, which is the main method. ωB97M(2) is a double hybrid.", "CCSD(T)": "On restricted Hartree–Fock orbitals, in x2c-TZVPPall, plus MP2's change on going to x2c-QZVPPall with added diffuse functions. Hf to Hg instead have cc-pwCVTZ-PP and cc-pwCVQZ-PP, with core potentials. The valence is correlated, with any shells just under it, and the rest is frozen. It isn't extrapolated to a complete basis.", "thermal_terms": "An ideal gas at 1 bar, of rigid rotors with PBE0-D3(BJ)'s unscaled harmonic vibrations. The entropy of modes under about 100 cm⁻¹ is damped by Grimme's formula. Only one conformer counts, so entropies and free energies of floppy molecules are rough. All the methods share these terms, and the spin–orbit shift.", "charges_and_bond_orders": "Intrinsic charges and spin populations come from the DFT code's own form of intrinsic atomic orbitals, and bond orders are Wiberg–Mayer indices in similar orbitals.", "spin_orbit_coupling": "Only degenerate radicals' first-order lowering is counted, from their PBE0 orbitals, or for a free atom from the DFT code's built-in PBE atom."}, "check_against_measurements": "On 25 measured binding enthalpies of neutral ligands (mostly CO on transition metals, and amines and ethers on group 13), ωB97M-V is off by a mean of 13 kJ/mol (12%), and misses the marks that were set beforehand. Its changes between like molecules are 52% off, and 23 of the 27 clear ones have the right sign. The other methods' mean errors are PBE0-D3(BJ) 14% (a miss), r²SCAN-D4 17% (a miss), ωB97M(2) 27% (a miss), CCSD(T) 9.9% on 18. CCSD(T)'s leaves out 2 cases with a free Cu atom or opposed spins, withheld by a rule made after this check showed that such values can be far off.", "check_of_the_search": "Of 139 random reactions that were searched again, with 2.5 times the effort and other random starts, 0 of 263 species and 2 of 32 saddles came out over 4 kJ/mol lower. The largest fall in a barrier was 41 kJ/mol (13%). The reaction enthalpies moved by a mean of 0.1 kJ/mol (0.04%). That leaves out 1 whose repeat hadn't ended.", "products_less_reactants": {"enthalpy_at_298_K_kJ_per_mol": {"ωB97M-V": 179.3, "PBE0-D3(BJ)": 180.8, "r²SCAN-D4": 183.8, "ωB97M(2)": 179.5, "CCSD(T)": 178.8}, "agreement": "The 5 values agree on its sign. They span 5 kJ/mol, or 3% of ωB97M-V's.", "its_parts_kJ_per_mol": {"ωB97M-V electronic energy": 189.0, "spin–orbit shift": 0.0, "PBE0-D3(BJ) zero-point energy": -11.2, "heating to 298 K": 1.5}, "PBE0-D3(BJ)_entropy_at_298_K_J_per_mol_K": 149, "ωB97M-V_Gibbs_energy_at_1_bar_kJ_per_mol": {"298 K": 135, "500 K": 103, "700 K": 73}, "D3(BJ)_dispersion's_part_of_PBE0's_value_kJ_per_mol": 8.3}, "the_broken_bond_in_PBE0-D3(BJ)": {"ligand": "NH2Me", "distances_Å": {"Al–N": 1.981}, "bond_order": 0.4, "relaxed_force_constant_N_per_m": 157, "ligand's_intrinsic_charge_e": 0.26, "ligand's_Bader_charge_e": 0.06, "electronic_energy_to_part_the_unrelaxed_fragments_kJ_per_mol": 223, "their_relaxation_afterwards_kJ_per_mol": {"the rest": -31, "the ligand": -2}}, "ceilings_on_the_rate": {"method": "A rough ceiling, as no path was searched: the equilibrium constant, times the rate at which the two products would rejoin if every collision of hard spheres 5 Å across did so, and at most kT/h. A barrier to rejoining, a change of spin or the need to line up makes the real rate lower, perhaps by powers of ten. It's the forward rate alone, in the high-pressure limit, so a small molecule at a reactor's pressure can be far slower, and a surface far faster. The rates aren't checked against measurements, and an error of 10 kJ/mol changes one 8-fold at 300 °C. The methods share their entropies, whose error can be tenfold too, and isn't in the spread.", "200 °C": {"log10_of_the_rate_per_s": {"ωB97M-V": -2.0, "PBE0-D3(BJ)": -2.1, "r²SCAN-D4": -2.5, "ωB97M(2)": -2.0, "CCSD(T)": -1.9}, "spread_across_methods_in_powers_of_ten": 0.6, "in_ωB97M-V": {"set_by": "the products' parting", "ΔH_kJ_per_mol": 177, "log10_of_the_prefactor_of_exp(−ΔH/RT)_per_s": 17.6}}, "300 °C": {"log10_of_the_rate_per_s": {"ωB97M-V": 1.5, "PBE0-D3(BJ)": 1.3, "r²SCAN-D4": 1.1, "ωB97M(2)": 1.4, "CCSD(T)": 1.5}, "spread_across_methods_in_powers_of_ten": 0.5, "in_ωB97M-V": {"set_by": "the products' parting", "ΔH_kJ_per_mol": 176, "log10_of_the_prefactor_of_exp(−ΔH/RT)_per_s": 17.5}}, "400 °C": {"log10_of_the_rate_per_s": {"ωB97M-V": 3.9, "PBE0-D3(BJ)": 3.8, "r²SCAN-D4": 3.5, "ωB97M(2)": 3.9, "CCSD(T)": 3.9}, "spread_across_methods_in_powers_of_ten": 0.4, "in_ωB97M-V": {"set_by": "the products' parting", "ΔH_kJ_per_mol": 175, "log10_of_the_prefactor_of_exp(−ΔH/RT)_per_s": 17.4}}}, "species": [{"species": "AlF3(NH2Me)", "name": "trifluoro(methylamine)aluminium", "formula": "CH5AlF3N", "spin": "singlet", "starts_relaxed": {"by the learned potential": 32, "by DFT, until clearly higher": 2}, "in_PBE0-D3(BJ)": {"bonds_to_the_centre": [{"ligand": "F", "count": 3, "distances_Å": {"Al–F": 1.657}, "bond_order": 0.61, "relaxed_force_constant_N_per_m": 429, "ligand's_intrinsic_charge_e": -0.63}, {"ligand": "NH2Me", "count": 1, "distances_Å": {"Al–N": 1.981}, "bond_order": 0.4, "relaxed_force_constant_N_per_m": 157, "ligand's_intrinsic_charge_e": 0.26}], "angles_degrees": {"F–Al–F": [116, 117], "F–Al–N": [101]}, "centre's_charge_e": {"intrinsic": 1.63, "Bader": 2.56}, "dipole_moment_D": 6.4, "highest_filled_level_eV": -10.31, "orbital_gap_eV": 9.4, "zero_point_energy_kJ_per_mol": 200.2, "entropy_at_298_K_J_per_mol_K": 369, "strongest_harmonic_infrared_bands_[cm⁻¹,km/mol]": [[322, 62], [508, 62], [671, 60], [874, 355], [1064, 110]], "atoms_Å": "Al 0.000 0.000 0.000; F -1.172 0.029 -1.171; F -0.490 -0.420 1.528; F 1.188 1.153 -0.099; C 2.161 -1.894 0.381; N 1.021 -1.618 -0.517; H 1.781 -2.021 1.393; H 2.828 -1.035 0.368; H 2.705 -2.788 0.078; H 1.346 -1.505 -1.472; H 0.385 -2.409 -0.530"}}, {"species": "AlF3", "name": "aluminium trifluoride", "formula": "AlF3", "spin": "singlet", "starts_relaxed": {"by the learned potential": 16, "by DFT, until clearly higher": 3}, "in_PBE0-D3(BJ)": {"bonds_to_the_centre": [{"ligand": "F", "count": 3, "distances_Å": {"Al–F": 1.629}, "bond_order": 0.67, "relaxed_force_constant_N_per_m": 509, "ligand's_intrinsic_charge_e": -0.6}], "angles_degrees": {"F–Al–F": [120]}, "centre's_charge_e": {"intrinsic": 1.81, "Bader": 2.57}, "dipole_moment_D": 0.0, "highest_filled_level_eV": -11.77, "orbital_gap_eV": 10.07, "zero_point_energy_kJ_per_mol": 20.3, "entropy_at_298_K_J_per_mol_K": 278, "strongest_harmonic_infrared_bands_[cm⁻¹,km/mol]": [[246, 67], [298, 140], [957, 382]], "atoms_Å": "Al 0.000 0.000 0.000; F 0.322 0.973 -1.266; F 1.155 -0.307 1.106; F -1.477 -0.667 0.160"}}, {"species": "MeNH2", "name": "methylamine", "formula": "CH5N", "smiles": "CN", "spin": "singlet"}], "run_times": ["search over shapes, conformers and spins, with the learned potential OrbMol-v2, 3 runs (4 to 11 atoms): 12 to 59 s each on 4 vCPUs (AMD EPYC, Intel Xeon).", "PBE0-D3(BJ) relaxations and vibrations, in the DFT code, 3 runs (4 to 11 atoms): 18 to 133 s each on 4 vCPUs (AMD EPYC).", "single points in four functionals, with PBE0's charges and bond orders, in the DFT code, 3 runs (4 to 11 atoms): 11 to 62 s each on 4 vCPUs (AMD EPYC).", "CCSD(T) in a triple-zeta basis, and MP2 in a quadruple-zeta one, in the DFT code (11 atoms): 35 s on 16 vCPUs (AMD EPYC).", "CCSD(T) in a triple-zeta basis, and MP2 in a quadruple-zeta one, in the DFT code, 2 runs (4 to 7 atoms): 5 to 7 s each on 4 vCPUs (AMD EPYC).", "PBE0-D3(BJ) single points of the two unrelaxed fragments, in the DFT code (4 atoms): 8 s on 4 vCPUs (AMD EPYC)."]}